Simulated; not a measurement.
{"subject": "A substitution in water: the Si–O bond of C[Si](C)(C)O[Si:1](C)(C)[O:2][Si](C)(C)C, attacked in water by H₃O⁺ (hydrolysis), with 3 further water molecules", "context": "The etchant is met in acid baths. Clusters and etchants are crossed systematically, so this needn't be a workable etch, and one step's rate isn't a film's etch rate.", "cluster_smiles": "C[Si](C)(C)O[Si:1](C)(C)[O:2][Si](C)(C)C", "etchant_smiles": "[OH3+:3]", "numbered_atoms": "1 is the centre, 2 leaves it, and 3 or an atom like it attacks. Protons on N, O, S and halogens are free to move, so the names are of the starting forms.", "total_charge": 1, "method": {"search": "A learned potential (OrbMol-v2), with a correction for the solvent that we fitted to DFT, searched at random for the complexes, intermediates and saddles, with protons passing directly or by way of the other molecules. It kept only paths on which the named etchant breaks the named bond, though a water may bind the centre too, and which leave the cluster's other bonds whole. So an attack by another of the molecules, on another bond or on a capping group may be faster. Most of that search ran on a quicker network that we taught to copy the potential, which then refined the lowest. All structures are closed shells, so no path by way of radicals, or of the solid's own electrons and holes, was searched.", "structures_and_vibrations": "B3LYP-D4 in PySCF, in a C-PCM continuum of water with SMD's radii (but at least 2 Å for metals), then converged the lowest candidates, followed each saddle downhill to both its ends by relaxations in short steps, and gave the vibrations, by differences of its forces. Its basis is def2-SVP on H to F, and def2-TZVP on heavier atoms without the main groups' f functions, with diffuse functions on N, chalcogens and halogens. Every structure, vibration and energy here is from DFT or beyond. ", "energies": "Final energies are single points by PySCF, in the def2-TZVPD basis with density fitting, in SMD's continuum of water at 25 °C, with SMD18's radii for Br and I and at least 2 Å for each metal. Elements past Kr have def2's scalar-relativistic core potentials, and there is no other relativity, no spin–orbit coupling and no counterpoise correction. The second continuum is C-PCM, with 1.2 times the van der Waals radii (1.32 Å for H, and at least 2.4 Å for metals) and no surface tensions. The values in a vacuum are on the same structures. There most ions with two or more negative charges don't bind their last electrons, which only the basis holds in.", "charges_and_bond_orders": "Charges, Wiberg's bond orders (both in intrinsic atomic orbitals) and frontier levels are ωB97M-V's in SMD. Atoms are numbered by their lines in that point's own structure, and angles are in degrees.", "free_energies": "A free energy adds to each method's energy the zero-point and thermal terms of a rigid rotor and harmonic oscillator, with Grimme's free-rotor entropy for soft modes, at 1 mol/L. Each state is the lowest arrangement that was found for it, with no symmetry number or entropy of conformers, so values are for one bond. Changes of conformer and of hydrogen bonds, the moves of protons away from an intermediate's centre or within the reactants' and products' complexes, and a metal's uptake of water are all taken to be fast.", "barriers_and_rates": "The barrier is the largest rise in free energy along the path, from the separate reactants, their complex, or any intermediate that is reached before that rise's top. B3LYP-D4, with estimated thermal terms, judges which minima off the path are so reached. But where such a minimum seemed deep enough to raise the barrier, and its way in lay within about 30 kJ/mol of that top, ωB97M-V at 25 °C settles it for all methods. Every method's barrier is along the path that is lowest by ωB97M-V, which needn't be its own lowest. Rates are Eyring's, with no tunnelling or recrossing. The continuum is that of pure water at 25 °C at every temperature, which is a rough stand-in for a hot or concentrated bath, and its own entropy is counted in the energy. Bringing molecules together costs a gas's entropy here, so a barrier from the separate reactants probably grows too fast with temperature, by roughly 15 kJ/mol in 100 K, and these rates give no reliable activation energy."}, "known_errors": "These calculations missed their check against measurements, in every method. On 31 measured rates of molecules in water, ωB97M-V's barriers are 13 kJ/mol (17%) off on average, which is over a hundredfold in rate. It orders 49 of 53 clearly different pairs of molecules' rates rightly, but its differences are about as far off as the measured ones are large. Against 19 etch rates of Si, Ge and their compounds, each taken as one site's barrier, it's 27 kJ/mol (30%) off, and orders only 16 of 21 clear pairs rightly, so it doesn't predict selectivities. Its 22 activation energies are 30 kJ/mol (51%) too low on average. No molecule tested an oxidation, fluoride's attack on Si, or any bond of Si or Ge but Si–O, and nothing tested HfO₂, ZrO₂, a low-k film or any III–V compound but AlN. For Si–O bonds, ωB97M-V's barriers are 13 kJ/mol (19%) too high on average for four methylsiloxanes with H₃O⁺ and OH⁻, but 30 (30%) too low against six etch rates of silica. H₃O⁺ has to stay beside the bond, and one of its own few waters attacks, so its barrier is probably higher than in a bath. Water's own path also runs in such a bath, so a barrier above water's doesn't mean that this etchant slows the step. In our own tests, three new searches in place of the one, with an earlier and less thorough way of following them up, moved 102 barriers by 4 kJ/mol (6%) on average, 13 of them by over 10, and by at most 26. Converging and vibrating the structures again in a triple-zeta basis on every atom moved 21 smaller cases' barriers by 1.2 kJ/mol (1.4%) on average, and by at most 4. The forces leave out the grid's response. Adding it, on a finer grid, moved 34 structures' free energies by 0.3 kJ/mol on average (0.4% of a typical barrier), and by at most 3.", "separate_reactants": {"about": "The zero of every level is the cluster alone at 1 mol/L, and the etchant together with its waters at 1 mol/L, each in the continuum.", "cluster": {"centre": "Si6", "centre's_charge": 1.71, "centre's_neighbours": [{"atoms": "Si6–O9", "group": "O(Si), which leaves", "length_ang": 1.647, "bond_order": 0.74, "charge": -1.0, "hydrogen_bonds_accepted": 0}, {"atoms": "Si6–O5", "group": "O(Si)", "length_ang": 1.647, "bond_order": 0.74, "charge": -1.0, "hydrogen_bonds_accepted": 0, "angle_from_the_leaving_atom": 109}, {"atoms": "Si6–C7", "group": "CH₃", "length_ang": 1.857, "bond_order": 0.81, "charge": -0.92, "angle_from_the_leaving_atom": 107}, {"atoms": "Si6–C8", "group": "CH₃", "length_ang": 1.857, "bond_order": 0.81, "charge": -0.92, "angle_from_the_leaving_atom": 110}], "highest_filled_eV": -9.919, "lowest_empty_eV": 0.981}, "etchant_with_its_waters": {"molecules": "H₃O⁺ + 3 H₂O", "highest_filled_eV": -12.24, "imaginary_modes_counted_as_real_per_cm": ["30i"]}}, "mechanism": "direct: no adduct of the new group was found to lie on the path", "lowest_path_found": [{"point": "the reactants' complex", "molecules": "Si₃C₈H₂₄O₂ + H₃O⁺ + 3 H₂O", "free_energy_at_25_C_kJ_per_mol": {"ωB97M-V": 26.4, "PBE0-D3(BJ)": 19.5, "r²SCAN-D4": 21.7, "LC-ωPBE-D3(BJ)": 23.7, "ωB97M-V in C-PCM": 40.6}, "energy_without_thermal_terms_by_ωB97M-V_kJ_per_mol": -50.9, "centre": "Si6", "centre's_charge": 1.69, "centre's_neighbours": [{"atoms": "Si6–O9", "group": "O(Si), which leaves", "length_ang": 1.656, "bond_order": 0.73, "charge": -0.97, "hydrogen_bonds_accepted": 1}, {"atoms": "Si6–O5", "group": "O(Si)", "length_ang": 1.661, "bond_order": 0.71, "charge": -0.98, "hydrogen_bonds_accepted": 1, "angle_from_the_leaving_atom": 106}, {"atoms": "Si6–C7", "group": "CH₃", "length_ang": 1.855, "bond_order": 0.81, "charge": -0.92, "angle_from_the_leaving_atom": 110}, {"atoms": "Si6–C8", "group": "CH₃", "length_ang": 1.851, "bond_order": 0.82, "charge": -0.91, "angle_from_the_leaving_atom": 108}]}, {"point": "saddle 1", "what": "Between the two ends of its descents, Si6–O15 forms, Si6–O9 breaks and H50 moves from O15 to O16.", "unstable_mode_per_cm": "23i", "that_mode_mostly_changes": ["Si6–O9"], "free_energy_at_25_C_kJ_per_mol": {"PBE0-D3(BJ)": 91.5, "r²SCAN-D4": 91.6, "LC-ωPBE-D3(BJ)": 91.2, "ωB97M-V in C-PCM": 92.7}, "energy_without_thermal_terms_by_ωB97M-V_kJ_per_mol": 21.3, "centre": "Si6", "centre's_charge": 1.66, "centre's_neighbours": [{"atoms": "Si6–O9", "group": "OH(Si), which leaves", "length_ang": 2.587, "bond_order": 0.11, "charge": -0.87, "hydrogen_bonds_accepted": 0}, {"atoms": "Si6–O5", "group": "O(Si)", "length_ang": 1.638, "bond_order": 0.77, "charge": -0.97, "hydrogen_bonds_accepted": 1, "angle_from_the_leaving_atom": 84}, {"atoms": "Si6–C7", "group": "CH₃", "length_ang": 1.85, "bond_order": 0.87, "charge": -0.89, "angle_from_the_leaving_atom": 81}, {"atoms": "Si6–C8", "group": "CH₃", "length_ang": 1.851, "bond_order": 0.86, "charge": -0.9, "angle_from_the_leaving_atom": 81}, {"atoms": "Si6–O15", "group": "OH₂", "length_ang": 1.818, "bond_order": 0.5, "charge": -0.7, "hydrogen_bonds_accepted": 0, "angle_from_the_leaving_atom": 177}], "other_changing_bonds": [{"atoms": "O15–H50", "length_ang": 1.072, "bond_order": 0.57}, {"atoms": "O16–H50", "length_ang": 1.413, "bond_order": 0.26}]}, {"point": "the products' complex", "molecules": "Si₂C₅H₁₆O₂ + SiC₃H₁₀O + H₃O⁺ + 2 H₂O", "energy_without_thermal_terms_by_ωB97M-V_kJ_per_mol": -29.9, "centre": "Si6", "centre's_charge": 1.7, "centre's_neighbours": [{"atoms": "Si6–O9", "group": "OH(Si), which leaves", "length_ang": 3.639, "bond_order": 0, "charge": -0.84, "hydrogen_bonds_accepted": 1}, {"atoms": "Si6–O5", "group": "O(Si)", "length_ang": 1.661, "bond_order": 0.71, "charge": -0.97, "hydrogen_bonds_accepted": 1}, {"atoms": "Si6–C7", "group": "CH₃", "length_ang": 1.852, "bond_order": 0.82, "charge": -0.92}, {"atoms": "Si6–C8", "group": "CH₃", "length_ang": 1.847, "bond_order": 0.84, "charge": -0.91}, {"atoms": "Si6–O16", "group": "OH", "length_ang": 1.677, "bond_order": 0.71, "charge": -0.87, "hydrogen_bonds_accepted": 1}], "imaginary_modes_counted_as_real_per_cm": ["51i"]}], "barrier": {"range_over_the_methods_kJ_per_mol": 5.2, "that_range_as_percent_of_ωB97M-V's_barrier": 6, "by_ωB97M-V_it_runs": "from the separate reactants to saddle 1", "its_parts_by_ωB97M-V_kJ_per_mol": {"energy_in_a_vacuum": -32.4, "the_continuum": 53.7, "zero_point_energy": 8.8, "thermal_enthalpy": -1.6, "minus_T_times_entropy": 59.1}, "the_same_rise_by_the_structures'_B3LYP-D4_kJ_per_mol": 98.3}, "rates": [{"celsius": 25, "log10_of_the_rate_per_second_with_1_mol_per_L_of_etchant": {"ωB97M-V": -2.5, "PBE0-D3(BJ)": -3.2, "r²SCAN-D4": -3.3, "LC-ωPBE-D3(BJ)": -3.2, "ωB97M-V in C-PCM": -3.5}, "log10_of_the_dilute_rate_constant_from_the_separate_reactants_by_ωB97M-V_L_per_mol_s": -2.5}, {"celsius": 80, "barrier_by_ωB97M-V_kJ_per_mol": 98.4, "log10_of_the_rate_per_second_with_1_mol_per_L_of_etchant": {"ωB97M-V": -1.7, "PBE0-D3(BJ)": -2.3, "r²SCAN-D4": -2.3, "LC-ωPBE-D3(BJ)": -2.2, "ωB97M-V in C-PCM": -2.5}}, {"celsius": 160, "barrier_by_ωB97M-V_kJ_per_mol": 114.0, "log10_of_the_rate_per_second_with_1_mol_per_L_of_etchant": {"ωB97M-V": -0.8, "PBE0-D3(BJ)": -1.3, "r²SCAN-D4": -1.3, "LC-ωPBE-D3(BJ)": -1.2, "ωB97M-V in C-PCM": -1.4}}], "another_path": {"mechanism": "associative: the centre takes a new group, and the bond breaks afterwards", "points": ["the reactants' complex", {"point": "saddle 2", "what": "Between the two ends of its descents, Si6–O15 forms.", "unstable_mode_per_cm": "103i", "that_mode_mostly_changes": ["Si6–O15"], "free_energy_at_25_C_kJ_per_mol": {"ωB97M-V": 89.3, "PBE0-D3(BJ)": 96.1, "r²SCAN-D4": 99.3, "LC-ωPBE-D3(BJ)": 93.5, "ωB97M-V in C-PCM": 97.9}, "energy_without_thermal_terms_by_ωB97M-V_kJ_per_mol": 26.5, "centre": "Si6", "centre's_charge": 1.65, "centre's_neighbours": [{"atoms": "Si6–O9", "group": "OH(Si), which leaves", "length_ang": 1.848, "bond_order": 0.46, "charge": -0.81, "hydrogen_bonds_accepted": 0}, {"atoms": "Si6–O5", "group": "O(Si)", "length_ang": 1.626, "bond_order": 0.78, "charge": -0.98, "hydrogen_bonds_accepted": 0, "angle_from_the_leaving_atom": 96}, {"atoms": "Si6–C7", "group": "CH₃", "length_ang": 1.858, "bond_order": 0.84, "charge": -0.9, "angle_from_the_leaving_atom": 96}, {"atoms": "Si6–C8", "group": "CH₃", "length_ang": 1.855, "bond_order": 0.85, "charge": -0.88, "angle_from_the_leaving_atom": 100}, {"atoms": "Si6–O15", "group": "OH₂", "length_ang": 2.39, "bond_order": 0.18, "charge": -0.77, "hydrogen_bonds_accepted": 0, "angle_from_the_leaving_atom": 175}], "other_imaginary_modes_counted_as_real_per_cm": ["70i", "12i"]}, {"point": "intermediate 1", "what": "an adduct", "molecules": "Si₃C₈H₂₇O₃⁺ + 3 H₂O", "free_energy_at_25_C_kJ_per_mol": {"ωB97M-V": 82.1, "PBE0-D3(BJ)": 88.6, "r²SCAN-D4": 91.1, "LC-ωPBE-D3(BJ)": 85.6}, "energy_without_thermal_terms_by_ωB97M-V_kJ_per_mol": 15.4, "centre": "Si6", "centre's_charge": 1.65, "centre's_neighbours": [{"atoms": "Si6–O9", "group": "OH(Si), which leaves", "length_ang": 2.049, "bond_order": 0.3, "charge": -0.82, "hydrogen_bonds_accepted": 0}, {"atoms": "Si6–O5", "group": "O(Si)", "length_ang": 1.638, "bond_order": 0.76, "charge": -0.98, "hydrogen_bonds_accepted": 0, "angle_from_the_leaving_atom": 89}, {"atoms": "Si6–C7", "group": "CH₃", "length_ang": 1.867, "bond_order": 0.83, "charge": -0.89, "angle_from_the_leaving_atom": 87}, {"atoms": "Si6–C8", "group": "CH₃", "length_ang": 1.866, "bond_order": 0.84, "charge": -0.89, "angle_from_the_leaving_atom": 87}, {"atoms": "Si6–O15", "group": "OH₂", "length_ang": 1.917, "bond_order": 0.41, "charge": -0.71, "hydrogen_bonds_accepted": 0, "angle_from_the_leaving_atom": 176}]}, {"point": "saddle 3", "what": "Between the two ends of its descents, Si6–O9 breaks.", "unstable_mode_per_cm": "69i", "that_mode_mostly_changes": ["Si6–O9"], "free_energy_at_25_C_kJ_per_mol": {"ωB97M-V": 81.3, "PBE0-D3(BJ)": 87.1, "r²SCAN-D4": 89.2, "LC-ωPBE-D3(BJ)": 85.4, "ωB97M-V in C-PCM": 86.2}, "energy_without_thermal_terms_by_ωB97M-V_kJ_per_mol": 18.4, "note": "By ωB97M-V, with the thermal terms, it lies under a neighbouring minimum, and so is no barrier from that side.", "centre": "Si6", "centre's_charge": 1.67, "centre's_neighbours": [{"atoms": "Si6–O9", "group": "OH(Si), which leaves", "length_ang": 2.332, "bond_order": 0.18, "charge": -0.85, "hydrogen_bonds_accepted": 0}, {"atoms": "Si6–O5", "group": "O(Si)", "length_ang": 1.632, "bond_order": 0.77, "charge": -0.98, "hydrogen_bonds_accepted": 0, "angle_from_the_leaving_atom": 86}, {"atoms": "Si6–C7", "group": "CH₃", "length_ang": 1.86, "bond_order": 0.84, "charge": -0.9, "angle_from_the_leaving_atom": 82}, {"atoms": "Si6–C8", "group": "CH₃", "length_ang": 1.858, "bond_order": 0.85, "charge": -0.89, "angle_from_the_leaving_atom": 82}, {"atoms": "Si6–O16", "group": "OH₂", "length_ang": 1.833, "bond_order": 0.48, "charge": -0.7, "hydrogen_bonds_accepted": 0, "angle_from_the_leaving_atom": 174}], "other_imaginary_modes_counted_as_real_per_cm": ["45i", "33i"]}, "the products' complex"], "barrier_at_25_C_kJ_per_mol": {"ωB97M-V": 89.3, "PBE0-D3(BJ)": 96.1, "r²SCAN-D4": 99.3, "LC-ωPBE-D3(BJ)": 93.5, "ωB97M-V in C-PCM": 97.9}}, "net_reaction": {"about": "That bond's reaction with the neutral reagent, between separate molecules in the continuum with no explicit water, each at 1 mol/L but for water, which is pure. Against eight measured equilibria, ωB97M-V's net reactions are 28 kJ/mol (109%) too favourable for the four in which HF replaces a borate's OH, and 6 (47%) off on average for the rest.", "smiles": "C[Si](C)(C)O[Si](C)(C)O[Si](C)(C)C + O >> C[Si](C)(C)O + C[Si](C)(C)O[Si](C)(C)O", "free_energy_at_25_C_kJ_per_mol": {"ωB97M-V": 5.6, "PBE0-D3(BJ)": 6.9, "r²SCAN-D4": 3.1, "LC-ωPBE-D3(BJ)": 10.5, "ωB97M-V in C-PCM": 3.9}, "energy_without_thermal_terms_by_ωB97M-V_kJ_per_mol": 31.9}, "starts_in_the_search": 10433, "doubts": ["Some of these results are doubtful; see the notes after them."], "series": ["C[Si](C)(C)O[Si:1](C)(C)[O:2][Si](C)(C)C with each etchant"], "structures_ang": {"the separate cluster": ["C -0.193 -1.838 -2.923", "Si -1.304 -1.093 -1.624", "C -2.968 -1.939 -1.605", "C -1.513 0.743 -1.899", "O -0.576 -1.351 -0.150", "Si -0.479 -0.667 1.346", "C -2.182 -0.435 2.049", "C 0.596 -1.761 2.392", "O 0.206 0.825 1.206", "Si 1.629 1.539 0.719", "C 2.408 0.514 -0.635", "C 1.203 3.245 0.100", "C 2.765 1.631 2.197", "H -0.043 -2.916 -2.744", "H -0.634 -1.719 -3.927", "H 0.795 -1.349 -2.923", "H -2.860 -3.020 -1.415", "H -3.612 -1.517 -0.816", "H -3.485 -1.812 -2.571", "H -2.123 1.197 -1.101", "H -2.019 0.931 -2.861", "H -0.540 1.257 -1.920", "H -2.704 -1.402 2.133", "H -2.785 0.224 1.402", "H -2.136 0.019 3.053", "H 1.593 -1.878 1.938", "H 0.150 -2.764 2.502", "H 0.727 -1.332 3.399", "H 2.608 -0.514 -0.290", "H 1.754 0.456 -1.519", "H 3.367 0.960 -0.948", "H 0.518 3.192 -0.762", "H 0.715 3.841 0.890", "H 2.112 3.782 -0.218", "H 2.993 0.623 2.581", "H 2.303 2.210 3.014", "H 3.718 2.118 1.931"], "the reactants' complex": ["C -0.831 3.432 -0.970", "Si -1.441 1.736 -1.442", "C -3.261 1.543 -1.079", "C -1.085 1.366 -3.232", "O -0.596 0.607 -0.524", "Si -0.712 0.012 1.022", "C -0.994 1.404 2.215", "C -2.043 -1.273 1.113", "O 0.735 -0.732 1.331", "Si 2.292 -0.215 1.720", "C 2.366 0.048 3.563", "C 2.638 1.366 0.793", "C 3.441 -1.575 1.173", "O 0.102 -2.915 -1.834", "O -2.365 -2.278 -2.353", "O 0.524 -3.406 0.644", "O 1.289 -0.681 -2.087", "H 0.258 3.511 -1.123", "H -1.320 4.207 -1.584", "H -1.044 3.650 0.089", "H -3.607 0.528 -1.334", "H -3.483 1.724 -0.015", "H -3.847 2.262 -1.674", "H -1.671 2.045 -3.875", "H -1.363 0.331 -3.487", "H -0.019 1.507 -3.472", "H -1.030 1.021 3.248", "H -0.195 2.159 2.154", "H -1.953 1.904 2.004", "H -3.022 -0.822 0.885", "H -2.092 -1.707 2.125", "H -1.865 -2.088 0.396", "H 3.382 0.348 3.870", "H 1.666 0.838 3.878", "H 2.106 -0.877 4.103", "H 3.651 1.731 1.031", "H 1.921 2.158 1.061", "H 2.581 1.206 -0.296", "H 3.359 -1.744 0.087", "H 4.487 -1.305 1.398", "H 3.217 -2.523 1.688", "H 0.632 -2.037 -1.971", "H -2.713 -1.608 -1.742", "H 0.236 -3.169 -0.845", "H -0.876 -2.684 -1.995", "H -2.387 -1.851 -3.225", "H 1.382 -3.844 0.762", "H 0.653 -2.488 0.982", "H 0.721 -0.141 -1.487", "H 2.174 -0.681 -1.691"], "saddle 1": ["C -3.229 -1.677 1.078", "Si -2.352 -0.582 -0.152", "C -2.890 -0.955 -1.894", "C -2.591 1.217 0.265", "O -0.709 -0.950 -0.074", "Si 0.439 -1.102 1.085", "C 2.159 -1.251 0.420", "C 0.047 -0.373 2.740", "O 0.897 1.386 0.545", "Si 1.286 2.207 -0.867", "C 3.146 2.331 -0.996", "C 0.532 3.915 -0.789", "C 0.583 1.241 -2.295", "O 2.180 2.433 2.734", "O 0.198 -2.849 1.526", "O 0.440 -4.489 -0.322", "O 0.163 -2.616 -2.227", "H -3.046 -2.742 0.857", "H -2.888 -1.476 2.106", "H -4.318 -1.504 1.043", "H -2.316 -0.362 -2.623", "H -2.759 -2.022 -2.135", "H -3.958 -0.707 -2.019", "H -3.664 1.470 0.236", "H -2.214 1.445 1.274", "H -2.066 1.866 -0.453", "H 2.854 -0.657 1.032", "H 2.498 -2.298 0.427", "H 2.210 -0.874 -0.610", "H -0.381 0.633 2.650", "H -0.670 -1.012 3.279", "H 0.966 -0.308 3.345", "H 3.608 1.331 -1.045", "H 3.439 2.888 -1.902", "H 3.569 2.859 -0.125", "H 0.772 4.493 -1.698", "H -0.565 3.858 -0.700", "H 0.916 4.477 0.079", "H -0.514 1.178 -2.237", "H 0.985 0.218 -2.330", "H 0.844 1.745 -3.240", "H 1.584 2.882 3.354", "H 2.798 3.124 2.448", "H -0.173 -1.930 -1.613", "H -0.590 -3.079 2.049", "H 1.326 -4.884 -0.352", "H 1.324 1.756 1.354", "H 0.367 -3.908 -1.130", "H -0.556 -2.754 -2.863", "H 0.318 -3.589 0.760"], "the products' complex": ["C 1.986 -0.250 3.433", "Si 1.721 0.770 1.895", "C 3.056 0.467 0.634", "C 1.582 2.584 2.294", "O 0.267 0.268 1.194", "Si -1.256 -0.094 1.749", "C -1.777 1.148 3.020", "C -2.401 -0.249 0.309", "O 0.535 -0.416 -1.402", "Si 0.320 0.831 -2.526", "C 1.872 0.921 -3.552", "C 0.032 2.409 -1.578", "C -1.149 0.373 -3.578", "O -0.278 -2.805 -1.559", "O -0.347 -3.661 0.849", "O -1.201 -1.619 2.444", "O -2.664 -2.780 -2.596", "H 1.167 -0.102 4.156", "H 2.041 -1.324 3.190", "H 2.929 0.037 3.928", "H 2.901 1.076 -0.270", "H 3.097 -0.592 0.335", "H 4.036 0.740 1.062", "H 2.535 2.959 2.704", "H 1.349 3.165 1.387", "H 0.793 2.774 3.038", "H -1.784 2.163 2.590", "H -1.093 1.148 3.884", "H -2.792 0.920 3.386", "H -3.425 -0.450 0.663", "H -2.415 0.682 -0.277", "H -2.099 -1.070 -0.358", "H 2.744 1.168 -2.925", "H 1.778 1.698 -4.330", "H 2.070 -0.040 -4.054", "H -0.114 3.247 -2.280", "H -0.863 2.337 -0.941", "H 0.893 2.651 -0.935", "H -1.308 1.122 -4.371", "H -2.066 0.319 -2.969", "H -0.997 -0.606 -4.061", "H 0.055 -1.823 -1.520", "H -1.219 -2.797 -1.942", "H -0.330 -3.156 -0.591", "H -0.953 -4.411 0.956", "H -0.685 -2.955 1.457", "H -0.775 -1.704 3.311", "H 0.469 -0.172 -0.446", "H -2.885 -1.868 -2.847", "H -3.352 -3.035 -1.960"], "saddle 2": ["C -2.937 -1.122 0.443", "Si -1.289 -1.766 1.036", "C -1.309 -2.037 2.881", "C -0.846 -3.340 0.135", "O -0.136 -0.611 0.730", "Si 1.020 -0.045 -0.263", "C 1.789 -1.165 -1.530", "C 1.985 1.417 0.348", "O -0.140 0.803 -1.424", "Si -1.063 2.278 -1.305", "C -1.374 2.604 0.494", "C -2.629 1.935 -2.241", "C -0.056 3.608 -2.121", "O -1.173 -0.920 -3.030", "O 2.390 -1.281 1.256", "O 1.715 -0.252 3.754", "O 5.072 -0.805 0.721", "H -2.917 -0.933 -0.642", "H -3.735 -1.855 0.648", "H -3.201 -0.179 0.948", "H -2.106 -2.744 3.166", "H -1.490 -1.089 3.414", "H -0.348 -2.451 3.230", "H -0.858 -3.191 -0.957", "H -1.572 -4.134 0.376", "H 0.157 -3.696 0.421", "H 2.828 -1.404 -1.264", "H 1.231 -2.111 -1.604", "H 1.785 -0.687 -2.522", "H 1.780 1.595 1.414", "H 3.061 1.212 0.243", "H 1.763 2.337 -0.207", "H -1.955 1.789 0.951", "H -1.960 3.535 0.584", "H -0.443 2.736 1.065", "H -3.271 2.831 -2.209", "H -2.426 1.702 -3.299", "H -3.188 1.097 -1.798", "H 0.883 3.809 -1.584", "H -0.640 4.544 -2.150", "H 0.189 3.327 -3.159", "H -2.125 -0.997 -2.852", "H -0.548 0.126 -2.081", "H -0.815 -1.806 -2.854", "H 3.351 -1.116 1.128", "H 2.179 -0.945 2.157", "H 0.783 -0.476 3.906", "H 1.718 0.714 3.661", "H 5.175 0.144 0.543", "H 5.697 -0.986 1.441"], "intermediate 1": ["C -0.595 0.188 3.545", "Si -1.255 0.512 1.827", "C -2.699 -0.613 1.456", "C -1.751 2.307 1.712", "O -0.069 0.234 0.697", "Si 0.812 -0.914 -0.071", "C -0.086 -2.386 -0.786", "C 2.611 -0.512 -0.358", "O 0.438 0.032 -1.849", "Si -0.218 1.544 -2.287", "C 0.576 2.865 -1.247", "C -2.064 1.453 -2.082", "C 0.227 1.772 -4.085", "O -0.530 -3.427 2.763", "O 1.242 -1.895 1.519", "O 2.765 -0.740 3.354", "O 1.474 -1.365 -3.859", "H 0.262 0.846 3.765", "H -0.273 -0.855 3.680", "H -1.381 0.402 4.289", "H -3.110 -0.415 0.453", "H -3.506 -0.465 2.192", "H -2.394 -1.671 1.494", "H -2.168 2.563 0.727", "H -0.888 2.966 1.902", "H -2.517 2.527 2.475", "H 0.492 -2.802 -1.628", "H -0.247 -3.192 -0.057", "H -1.061 -2.070 -1.184", "H 3.262 -0.802 0.479", "H 2.725 0.567 -0.539", "H 2.967 -1.032 -1.263", "H 0.201 3.856 -1.555", "H 0.358 2.730 -0.179", "H 1.669 2.857 -1.384", "H -2.350 1.182 -1.057", "H -2.486 0.699 -2.767", "H -2.525 2.426 -2.320", "H -0.208 0.978 -4.712", "H -0.162 2.739 -4.445", "H 1.320 1.770 -4.232", "H -0.932 -4.048 2.134", "H -1.275 -2.907 3.103", "H 0.837 -0.486 -2.607", "H 0.545 -2.447 1.981", "H 1.802 -1.444 2.216", "H 3.662 -0.583 3.018", "H 2.432 0.140 3.594", "H 1.868 -2.189 -3.531", "H 2.205 -0.895 -4.290"], "saddle 3": ["C -3.120 -1.137 -1.517", "Si -1.799 -1.418 -0.228", "C -2.597 -1.498 1.455", "C -0.837 -2.975 -0.597", "O -0.740 -0.132 -0.234", "Si 0.436 0.600 -1.096", "C 1.923 -0.428 -1.535", "C 0.431 2.455 -0.992", "O 1.585 0.797 0.924", "Si 1.166 0.501 2.526", "C -0.470 1.319 2.880", "C 2.507 1.244 3.595", "C 1.096 -1.347 2.766", "O -0.384 -1.708 -4.112", "O -2.495 1.847 -3.287", "O -0.323 0.518 -2.763", "O 3.875 2.170 0.446", "H -3.860 -1.954 -1.483", "H -2.703 -1.098 -2.535", "H -3.655 -0.191 -1.328", "H -1.861 -1.669 2.255", "H -3.327 -2.324 1.480", "H -3.137 -0.563 1.679", "H -1.506 -3.853 -0.598", "H -0.052 -3.145 0.157", "H -0.355 -2.914 -1.586", "H 1.824 -0.896 -2.526", "H 2.069 -1.218 -0.786", "H 2.829 0.197 -1.541", "H 0.064 2.782 -0.009", "H -0.200 2.904 -1.773", "H 1.454 2.844 -1.114", "H -0.775 1.135 3.924", "H -0.394 2.410 2.735", "H -1.260 0.938 2.219", "H 2.288 1.061 4.660", "H 2.580 2.334 3.447", "H 3.491 0.799 3.371", "H 2.099 -1.788 2.639", "H 0.423 -1.820 2.036", "H 0.736 -1.600 3.777", "H 0.368 -2.266 -3.854", "H -1.168 -2.229 -3.872", "H 2.426 1.297 0.770", "H -3.190 1.658 -2.636", "H -2.355 2.806 -3.233", "H -0.352 -0.358 -3.272", "H -1.172 1.036 -2.951", "H 3.800 3.081 0.773", "H 4.619 1.796 0.943"]}, "notes_on_the_results": {"doubts": ["For saddle 1: the surface is so flat that the vibrations don't confirm it as a saddle."]}, "run_times": ["search by a learned potential (OrbMol-v2) plus a model of solvation (50 atoms): 1,360 s on 32 vCPUs (AMD EPYC).", "convergence of saddles, with the descents to their ends, by B3LYP-D4 in C-PCM water, in PySCF, 3 runs (50 atoms): 3,317 to 5,412 s each on 16 vCPUs (AMD EPYC, Intel Xeon).", "relaxation of the lowest candidates by B3LYP-D4 in C-PCM water, in PySCF, 4 runs (37 to 50 atoms): 612 to 3,279 s each on 16 vCPUs (AMD EPYC, Intel Xeon).", "vibrations by B3LYP-D4 in C-PCM water, in PySCF, 13 runs (37 to 50 atoms): 1,001 to 3,102 s each on 32 vCPUs (AMD EPYC).", "search by a learned potential (OrbMol-v2) plus a model of solvation, 4 runs (13 to 37 atoms): 20 to 1,036 s each on 16 vCPUs (AMD EPYC, Intel Xeon).", "relaxation of the lowest candidates by B3LYP-D4 in C-PCM water, in PySCF, 3 runs (3 to 15 atoms): 17 to 107 s each on 4 vCPUs (AMD EPYC).", "vibrations by B3LYP-D4 in C-PCM water, in PySCF, 3 runs (3 to 15 atoms): 7 to 264 s each on 4 vCPUs (AMD EPYC, Intel Xeon).", "search by a learned potential (OrbMol-v2) plus a model of solvation (3 atoms): 10 s on 4 vCPUs (AMD EPYC).", "relaxation of the lowest candidates by B3LYP-D4 in C-PCM water, in PySCF (25 atoms): 216 s on 8 vCPUs (AMD EPYC).", "vibrations by B3LYP-D4 in C-PCM water, in PySCF (25 atoms): 463 s on 16 vCPUs (AMD EPYC).", "def2-TZVPD single points in PySCF, in four functionals in SMD water, and in ωB97M-V also in C-PCM and a vacuum, 6 runs (50 atoms): 1,157 to 1,704 s each on 16 vCPUs (AMD EPYC, Intel Xeon).", "def2-TZVPD single points in PySCF, in four functionals in SMD water, and in ωB97M-V also in C-PCM and a vacuum (37 atoms): 1,189 s on 8 vCPUs (AMD EPYC).", "def2-TZVPD single points in PySCF, in four functionals in SMD water, and in ωB97M-V also in C-PCM and a vacuum, 4 runs (3 to 25 atoms): 18 to 524 s each on 4 vCPUs (AMD EPYC)."]}